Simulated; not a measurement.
{"material": "amorphous SiO₂/largely crystalline HfO₂ with an oxide layer of 75% Ti and 25% Sr", "family": "dipole layers between amorphous silica and largely crystalline hafnia", "design": {"dopant": "Ti", "codopant": "Sr", "share": 25}, "added_cations_1e14_per_cm2": {"Sr": 1.81, "Ti": 5.44}, "method": "Learned potentials made this structure. NEP89 quenched the two films, and PET-MAD relaxed them, and then, with every mass set to 25 u, melted the middle of the stack at 5000 K, held it at 3200 K for 4.5 ps, cooled it to 1400 K in 9 ps and then to 100 K, and relaxed it. r²SCAN at 500 eV (PAW, Γ point, dipole correction) then relaxed it for up to 12 steps, towards 0.12 eV/Å. Atoms tagged 0 stayed where the potentials put them, and those tagged 2 moved as one body. The undoped stacks' and crystalline oxides' values were calculated beforehand in the DFT code, with the same PAW files. A threshold shift is the vacuum step of a blank, which is the same stack with a layer of HfO₂, less this stack's.", "check_against_measurements": "This method missed its check: for six elements, differences between mean shifts were 0.32 V off, where 0.25 was allowed and predicting no change gives 0.44. That supports a large change's direction, and not its size. The other quantities are unchecked. Measured with Sr alone, in other stacks: the most negative of five caps of unknown dose (Kirsch et al., Applied Physics Letters, 2008), whose shifts were 0.25 to 0.6 V in size (Sivasubramani et al., VLSI Symposium 2007). Measured with Ti alone, in other stacks: about +0.25 V for 1 nm of its oxide (Maeng et al., Applied Physics Letters 96, 082905, 2010).", "limits": "There is no silicon channel, gate metal or fixed charge, and the layer was put at the interface by hand. The potentials have no explicit long-range electrostatics. PET-MAD's energies favour large dipoles more than r²SCAN's do, so it probably exaggerates differences between layers. The slab's free faces can set its gap. The melt's height is fixed by an assumed volume for each oxide, which the added thickness mostly repeats.", "note": "This is one small glass. Its step scatters from glass to glass by 0.6 to 1.2 V, depending on the layer, so only the mean of many is a prediction. A state's shares are as the DFT code divides it among the atoms, and another division would give other shares.", "zero_of_the_shifts": "The blank only adds HfO₂ to HfO₂, which should shift nothing, yet its vacuum step lies 0.26 ± 0.05 V from that of the stack with no layer, for an unknown cause. So the zero of these shifts is unsure by about that much, and those from the blank were mostly more negative than the measured ones.", "threshold_shift_of_all_cells_V": {"mean": -0.443, "standard_error": 0.079, "cells": 128, "mean_from_the_stack_with_no_layer": -0.178}, "r2SCAN": {"vacuum_step_hafnia_less_silica_eV": -0.254, "slab_gap_eV": 3.187, "highest_filled_state_shares": {"Si": 0.0, "O": 0.96, "Hf": 0.04, "Ti": 0.0, "Sr": 0.0}, "lowest_empty_state_shares": {"Si": 0.0, "O": 0.2, "Hf": 0.03, "Ti": 0.76, "Sr": 0.0}, "threshold_shift_V": -0.993, "largest_force_left_eV_per_angstrom": 0.048, "dopants": {"Sr": {"effective_coordination_number": 5.27, "oxygen_bond_angstrom": 2.518, "share_of_its_oxygens_on_Si": 0.62, "share_of_its_oxygens_on_Hf": 0.38}, "Ti": {"effective_coordination_number": 4.3, "oxygen_bond_angstrom": 1.857, "share_of_its_oxygens_on_Si": 0.18, "share_of_its_oxygens_on_Hf": 0.64}}, "Si_O_Si_bridges": 43, "oxygens_on_one_Si": 10, "O_O_bonds": 0}, "structure_from_the_learned_potentials": {"cell_angstrom": [10.5, 10.5, 29.0], "elements": "Si O O O O O O Si O Si O O Si O Si Si O O O O O O O Si O Si Si Si O Si O O Si O Si O O O Si Si O O O O O O Si Si O O O O O O Si Si O O O O O Si Si O O O O Si O Si O Si Hf O O Hf O O Hf Hf Hf O O Hf O O Hf O O O O O O Hf Hf O O Hf O O O O O O O O Hf O O Hf O O Hf Hf O O Hf O O O O O O Hf O Hf O O O Hf O O O Hf Hf Hf Hf O O O O O Hf Hf O O Ti O Ti O Ti Ti O O O O Sr O O Ti Sr O O O Ti O", "tags": "1110101010101110100110010101011000111110100101100001110011010011010000012111122211122211212122121112111211122212212212112221211112122121212122221111111111111111111111", "positions_angstrom": [[8.304, 3.364, 11.698], [2.948, 10.09, 11.243], [0.925, 2.256, 18.516], [4.388, 4.452, 6.164], [2.282, 7.58, 11.673], [7.135, 4.186, 6.097], [9.542, 2.305, 11.411], [8.097, 5.47, 6.473], [6.864, 2.549, 12.115], [2.338, 1.19, 5.909], [6.284, 1.296, 9.926], [5.652, 2.505, 7.542], [5.671, 7.384, 9.733], [7.036, 6.526, 9.96], [6.39, 4.329, 17.13], [0.326, 8.301, 8.534], [8.373, 9.449, 11.421], [5.387, 7.601, 8.142], [7.51, 8.94, 7.075], [6.275, 0.021, 12.366], [4.901, 4.886, 16.889], [2.685, 3.723, 7.877], [7.8, 0.941, 7.666], [0.584, 2.804, 11.105], [9.202, 10.196, 5.52], [5.947, 1.336, 11.506], [0.176, 9.542, 5.851], [3.621, 6.723, 11.919], [9.549, 5.746, 5.772], [3.08, 1.193, 11.172], [9.55, 7.07, 11.977], [5.148, 8.707, 5.88], [6.307, 1.23, 8.314], [0.181, 9.492, 7.466], [1.864, 8.923, 10.927], [4.372, 7.486, 13.145], [9.613, 8.21, 9.553], [4.448, 6.658, 10.52], [7.375, 5.145, 9.207], [5.132, 10.328, 6.137], [8.441, 4.161, 13.062], [1.743, 5.409, 5.937], [5.978, 4.854, 8.378], [3.172, 5.285, 12.466], [0.517, 6.892, 7.744], [3.318, 1.737, 9.671], [5.778, 6.991, 13.763], [0.481, 6.482, 6.17], [0.49, 7.967, 5.384], [2.345, 2.781, 5.451], [3.814, 0.568, 5.591], [5.956, 8.767, 10.532], [1.698, 8.657, 9.353], [0.7, 4.174, 11.905], [2.765, 4.144, 6.306], [6.256, 7.944, 6.812], [7.908, 4.069, 10.293], [6.089, 7.153, 15.32], [8.501, 5.274, 8.048], [4.419, 1.697, 11.906], [6.557, 0.323, 5.474], [7.849, 10.387, 6.405], [6.867, 9.107, 11.838], [0.422, 9.373, 11.548], [1.267, 0.123, 5.279], [0.943, 2.71, 9.532], [5.297, 0.058, 7.762], [2.272, 2.344, 8.622], [1.971, 1.234, 7.492], [5.749, 4.013, 6.988], [7.004, 6.656, 6.193], [9.581, 8.394, 11.175], [10.012, 2.193, 23.286], [6.293, 9.585, 18.415], [4.957, 3.995, 19.668], [8.75, 6.506, 18.752], [8.806, 9.84, 14.383], [3.614, 3.942, 23.712], [2.172, 7.44, 22.19], [4.762, 5.69, 23.278], [0.103, 0.971, 17.196], [7.265, 7.111, 20.042], [1.717, 7.378, 19.99], [10.01, 5.692, 23.294], [6.012, 5.691, 21.693], [6.054, 0.44, 23.66], [9.526, 2.635, 19.707], [9.94, 4.706, 19.504], [8.862, 7.443, 23.721], [9.544, 8.27, 19.55], [8.866, 0.449, 23.72], [5.123, 7.462, 18.031], [8.863, 3.941, 23.716], [4.761, 9.188, 23.284], [0.928, 9.204, 19.604], [0.762, 9.185, 21.709], [9.104, 2.67, 17.698], [6.456, 3.584, 14.055], [6.376, 2.792, 17.604], [0.805, 3.944, 23.659], [4.404, 7.427, 20.379], [2.143, 4.971, 17.439], [7.7, 3.508, 20.078], [3.29, 9.189, 21.896], [0.11, 6.447, 17.752], [0.481, 9.408, 17.614], [1.265, 5.517, 19.298], [8.541, 2.193, 21.897], [0.806, 0.442, 23.659], [7.427, 7.442, 22.187], [6.233, 9.752, 15.78], [3.614, 7.44, 23.711], [10.013, 9.192, 23.296], [2.81, 2.101, 19.357], [8.54, 9.194, 21.909], [3.286, 5.691, 21.895], [5.521, 5.997, 19.626], [0.768, 2.191, 21.703], [10.252, 2.002, 15.454], [1.901, 7.491, 16.027], [0.76, 5.695, 21.707], [3.293, 2.189, 21.902], [6.055, 3.947, 23.659], [6.059, 2.298, 19.533], [3.614, 0.438, 23.715], [4.656, 9.166, 19.468], [3.35, 2.203, 17.477], [2.227, 3.931, 20.086], [7.095, 5.385, 18.153], [7.428, 0.443, 22.192], [0.756, 6.244, 14.154], [8.539, 5.693, 21.906], [6.054, 7.437, 23.655], [8.278, 9.756, 18.834], [7.425, 3.944, 22.187], [3.512, 3.655, 16.229], [4.761, 2.19, 23.291], [1.998, 4.202, 14.968], [6.015, 2.197, 21.708], [6.866, 7.948, 12.966], [0.804, 7.443, 23.668], [6.015, 9.186, 21.702], [2.176, 3.94, 22.186], [2.177, 0.439, 22.188], [2.976, 9.246, 18.31], [1.682, 1.762, 11.829], [7.713, 0.213, 15.392], [7.648, 2.062, 14.893], [2.047, 9.125, 16.711], [6.084, 5.455, 13.388], [1.017, 5.806, 16.189], [6.305, 8.216, 16.856], [2.016, 0.368, 20.127], [8.044, 7.887, 17.398], [4.553, 0.894, 19.646], [7.288, 4.415, 15.745], [8.796, 6.455, 14.052], [7.463, 0.722, 20.038], [8.639, 0.168, 17.048], [9.002, 3.225, 15.966], [0.282, 0.391, 13.654], [4.732, 3.062, 14.75], [9.885, 4.805, 15.849], [1.604, 0.141, 15.793], [1.596, 4.952, 13.343], [9.907, 0.475, 19.329]]}, "structure_after_r2SCAN": {"cell_angstrom": [10.5, 10.5, 29.0], "elements": "Si O O O O O O Si O Si O O Si O Si Si O O O O O O O Si O Si Si Si O Si O O Si O Si O O O Si Si O O O O O O Si Si O O O O O O Si Si O O O O O Si Si O O O O Si O Si O Si Hf O O Hf O O Hf Hf Hf O O Hf O O Hf O O O O O O Hf Hf O O Hf O O O O O O O O Hf O O Hf O O Hf Hf O O Hf O O O O O O Hf O Hf O O O Hf O O O Hf Hf Hf Hf O O O O O Hf Hf O O Ti O Ti O Ti Ti O O O O Sr O O Ti Sr O O O Ti O", "tags": "1110101010101110100110010101011000111110100101100001110011010011010000012111122211122211212122121112111211122212212212112221211112122121212122221111111111111111111111", "positions_angstrom": [[8.341, 3.381, 11.672], [3.002, 10.107, 11.182], [1.173, 2.266, 18.45], [4.388, 4.452, 6.164], [2.336, 7.636, 11.686], [7.135, 4.186, 6.097], [9.562, 2.319, 11.366], [8.097, 5.47, 6.473], [6.914, 2.563, 12.109], [2.338, 1.19, 5.909], [6.298, 1.316, 9.922], [5.652, 2.505, 7.542], [5.699, 7.416, 9.732], [7.054, 6.541, 9.944], [6.606, 4.375, 17.099], [0.326, 8.301, 8.534], [8.407, 9.514, 11.38], [5.387, 7.601, 8.142], [7.51, 8.94, 7.075], [6.291, 0.046, 12.348], [5.114, 4.933, 16.882], [2.685, 3.723, 7.877], [7.8, 0.941, 7.666], [0.608, 2.804, 11.103], [9.202, 10.196, 5.52], [5.973, 1.369, 11.506], [0.176, 9.542, 5.851], [3.667, 6.764, 11.933], [9.549, 5.746, 5.772], [3.12, 1.211, 11.148], [9.602, 7.148, 12.006], [5.148, 8.707, 5.88], [6.307, 1.23, 8.314], [0.181, 9.492, 7.466], [1.906, 8.944, 10.891], [4.426, 7.5, 13.168], [9.622, 8.22, 9.555], [4.483, 6.708, 10.529], [7.374, 5.153, 9.205], [5.132, 10.328, 6.137], [8.514, 4.205, 13.011], [1.743, 5.409, 5.937], [5.978, 4.854, 8.378], [3.216, 5.313, 12.426], [0.517, 6.892, 7.744], [3.35, 1.765, 9.65], [5.864, 7.019, 13.74], [0.481, 6.482, 6.17], [0.49, 7.967, 5.384], [2.345, 2.781, 5.451], [3.814, 0.568, 5.591], [6.006, 8.815, 10.485], [1.719, 8.637, 9.327], [0.755, 4.165, 11.904], [2.765, 4.144, 6.306], [6.256, 7.944, 6.812], [7.908, 4.071, 10.274], [6.243, 7.212, 15.278], [8.501, 5.274, 8.048], [4.443, 1.73, 11.896], [6.557, 0.323, 5.474], [7.849, 10.387, 6.405], [6.908, 9.152, 11.801], [0.468, 9.42, 11.495], [1.267, 0.123, 5.279], [0.951, 2.708, 9.524], [5.297, 0.058, 7.762], [2.272, 2.344, 8.622], [1.971, 1.234, 7.492], [5.749, 4.013, 6.988], [7.004, 6.656, 6.193], [9.613, 8.451, 11.176], [10.262, 2.239, 23.225], [6.53, 9.618, 18.384], [5.19, 4.023, 19.63], [8.969, 6.525, 18.724], [8.954, 9.856, 14.309], [3.864, 3.988, 23.652], [2.422, 7.487, 22.13], [5.013, 5.736, 23.218], [0.332, 0.988, 17.15], [7.495, 7.175, 19.984], [1.957, 7.421, 19.927], [10.26, 5.738, 23.234], [6.262, 5.737, 21.633], [6.304, 0.486, 23.6], [9.748, 2.647, 19.661], [10.175, 4.726, 19.452], [9.113, 7.49, 23.661], [9.783, 8.292, 19.488], [9.116, 0.495, 23.66], [5.334, 7.51, 17.994], [9.114, 3.987, 23.656], [5.011, 9.234, 23.224], [1.168, 9.242, 19.552], [1.012, 9.232, 21.649], [9.336, 2.663, 17.655], [6.59, 3.621, 14.056], [6.629, 2.834, 17.55], [1.055, 3.99, 23.598], [4.646, 7.475, 20.346], [2.354, 5.033, 17.407], [7.943, 3.553, 20.021], [3.54, 9.235, 21.836], [0.318, 6.486, 17.696], [0.729, 9.422, 17.553], [1.491, 5.556, 19.264], [8.792, 2.24, 21.836], [1.056, 0.488, 23.598], [7.678, 7.489, 22.127], [6.432, 9.813, 15.764], [3.864, 7.486, 23.651], [10.263, 9.238, 23.236], [3.047, 2.145, 19.314], [8.791, 9.241, 21.849], [3.536, 5.737, 21.835], [5.741, 6.043, 19.59], [1.019, 2.238, 21.643], [10.422, 1.99, 15.387], [2.152, 7.515, 15.962], [1.01, 5.741, 21.647], [3.543, 2.236, 21.842], [6.305, 3.993, 23.599], [6.3, 2.34, 19.482], [3.865, 0.485, 23.655], [4.888, 9.224, 19.442], [3.613, 2.266, 17.444], [2.456, 3.981, 20.025], [7.326, 5.412, 18.122], [7.678, 0.49, 22.132], [0.859, 6.304, 14.131], [8.79, 5.74, 21.846], [6.304, 7.483, 23.594], [8.51, 9.774, 18.796], [7.675, 3.99, 22.127], [3.692, 3.738, 16.229], [5.011, 2.237, 23.231], [2.169, 4.287, 14.947], [6.265, 2.243, 21.648], [6.913, 7.974, 12.897], [1.054, 7.489, 23.608], [6.265, 9.233, 21.642], [2.426, 3.986, 22.126], [2.428, 0.486, 22.128], [3.218, 9.291, 18.254], [1.712, 1.752, 11.8], [7.911, 0.249, 15.367], [7.803, 2.095, 14.868], [2.299, 9.155, 16.66], [6.159, 5.483, 13.371], [1.21, 5.869, 16.156], [6.515, 8.257, 16.833], [2.265, 0.4, 20.07], [8.253, 7.891, 17.341], [4.796, 0.936, 19.598], [7.473, 4.471, 15.696], [8.876, 6.492, 14.086], [7.739, 0.788, 19.973], [8.878, 0.154, 16.995], [9.196, 3.23, 15.928], [0.496, 0.322, 13.677], [4.864, 3.124, 14.724], [10.076, 4.798, 15.805], [1.839, 0.177, 15.754], [1.663, 4.978, 13.338], [10.152, 0.488, 19.259]]}, "run_times": ["melt and quench of 2 cells with the learned potential PET-MAD, 64 runs (166 atoms): 2,059 to 6,243 s each on 4 vCPUs (AMD EPYC, Intel Xeon).", "r²SCAN relaxation, 128 runs (166 atoms): 95 to 902 s each on 16 vCPUs (AMD EPYC, Intel Xeon).", "HSE06 single point, 4 runs (166 atoms): 474 to 616 s each on 16 vCPUs (AMD EPYC)."]}